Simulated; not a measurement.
{"formula": "TiB", "space_group": "Pnma", "property": "surface energy and work function", "of": {"face": "(0 0 1)", "termination": "Ti, with B at 0.11 Å beneath it as cut"}, "method": {"name": "r²SCAN on a slab", "program": "dft", "known_error": "In our r²SCAN tests, work functions were 0.2 eV too low on average and up to 0.7 (37 faces of 16 crystals), and five elements' mean surface energies within 21% of measurement; compounds' are untested."}, "notes": ["The surface stress is rough: in our test on one face of a metal, it went from 0.8 to 1.9 N/m with the mesh and the thickness.", "The cut breaks 43.0 Ti–B (2.35 to 2.55 Å) and 32.3 Ti–Ti (2.88 to 3.26 Å) bonds per nm², for the two new faces together.", "The slab is bare and stoichiometric. A learned potential (PET-OMat) chose its cut and starting positions, from which r²SCAN relaxed it. A reconstruction may have been missed, and no other thickness was tried."], "values": {"surface_energy_J_per_m2": 3.26, "work_function_eV": 3.7, "tensile_surface_stress_averaged_over_directions_N_per_m": 1.7, "outer_atoms_move_out_from_slab_middle_A": {"Ti": 0.04}}, "structure": {"cell": {"a": 6.102, "b": 3.048, "c": 4.558}, "sites": [["Ti", "4c", 0.1776, 0.25, 0.1226], ["B", "4c", 0.03, 0.25, 0.5995]], "relaxed_in": "r²SCAN", "starting_structure": "a measured one from the Crystallography Open Database", "slab": {"atoms": 24, "thickness_A": 13.7, "surface_cell": {"a": 3.05, "b": 6.1, "gamma": 90.0}}}, "ground_state": {"method": "r²SCAN", "program": "dft", "energy_above_hull_meV_per_atom": 0, "magnetic_order": "none"}, "notes_on_the_results": {"notes": ["Another cut of this face gives 3.05 J/m²."]}, "run_times": {"this_property": ["The learned potential PET-OMat, first guess at the structure, which DFT may not use (8 atoms): 10 s on 4 vCPUs (AMD EPYC).", "The learned potential PET-OMat, screening and relaxations of candidate slabs, 4 runs (at most 112 atoms): from 31 s (1 face) to 2.9 min (13 faces) on 16 vCPUs (AMD EPYC), summing to 4.8 min.", "r²SCAN relaxation in a fixed cell, 4 runs (24 atoms, cell with vacuum): from 46 s (72 k-points, 4 steps) to 2.8 min (60 k-points, 6 steps) on 16 vCPUs, summing to 5.8 min.", "r²SCAN single point, 7 runs: from 12 s (24 atoms, 162 k-points, cell with vacuum) to 50 s (24 atoms, 216 k-points, cell with vacuum) on 16 vCPUs, summing to 2.7 min.", "Together these used 3.5 vCPU-hours.", "These runs were for 4 cuts of its faces together."]}}